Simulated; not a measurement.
{"formula": "Ba2Pt3O8", "space_group": "C2/m", "property": "surface energy and band edges", "of": {"face": "(1 1 1)", "termination": "O, with PtO at 0.83 Å beneath it as cut"}, "method": {"name": "r²SCAN on a slab, with HSE06 for the band edges that are marked so", "program": "dft", "known_error": "In our tests on ten faces, ionisation energies were on average 0.4 eV off in HSE06 and 0.8 in r²SCAN, and up to 1.1 and 1.7 too low (MgO), and seven faces' affinities 0.3 and 0.4 eV off on average, and up to 0.9 and 1.2; the surface energy is untested."}, "notes": ["The band edges given are the crystal's own.", "The surface stress is rough: in our test on one face of a metal, it went from 0.8 to 1.9 N/m with the mesh and the thickness.", "The cut parts a slightly buckled plane of atoms, and a face that ends in the whole plane can have very different values.", "The cut breaks 7.0 Ba–O (2.51 to 2.73 Å) and 7.0 Pt–O (2.03 to 2.08 Å) bonds per nm², for the two new faces together.", "The slab is bare and stoichiometric. A learned potential (PET-OMat) chose its cut and starting positions, from which r²SCAN relaxed it, with its middle held. A reconstruction may have been missed.", "The values leave out spin–orbit coupling.", "The remaining notes are on the crystal's structure and ground state.", "In our tests on compounds of Rh, Ir, Pd, Pt or Au with oxygen or a halogen, the gap in r²SCAN was typically 30 to 50% narrower than HSE06's, which may itself be too wide."], "caution": "Some of these results are doubtful; see the notes after them.", "structure": {"cell": {"a": 12.284, "b": 6.353, "c": 5.442, "beta": 109.95}, "sites": [["Ba", "4i", 0.2812, 0, 0.8282], ["Pt", "2a", 0, 0, 0], ["Pt", "4h", 0, 0.2519, 0.5], ["O", "4i", 0.0845, 0, 0.3973], ["O", "4i", 0.4086, 0, 0.5499], ["O", "8j", 0.0927, 0.2213, 0.8863]], "relaxed_in": "r²SCAN", "starting_structure": "a calculated one from the Alexandria database", "slab": {"atoms": 65, "thickness_A": 17.5, "surface_cell": {"a": 6.91, "b": 8.37, "gamma": 98.7}}}, "values": {"surface_energy_J_per_m2": 0.98, "ionisation_energy_eV": 4.62, "electron_affinity_eV": 3.47, "ionisation_energy_hse06_eV": 5.18, "electron_affinity_hse06_eV": 2.7, "work_function_eV": 4.63, "gap_at_face_eV": 0.0, "tensile_surface_stress_averaged_over_directions_N_per_m": -0.5, "outer_atoms_move_out_from_slab_middle_A": {"O": -0.45}}, "ground_state": {"method": "r²SCAN", "program": "dft", "energy_above_hull_meV_per_atom": 36, "magnetic_order": "none"}, "notes_on_the_results": {"notes": ["The face has states of its own at the Fermi level. Moments or a larger reconstruction could open a gap and lower the energy.", "HSE06 was run on a mesh that is coarse for a slab with no gap, so its band edges are less sure.", "The remaining notes are on the crystal's structure and ground state.", "Learned potentials relaxed some other structures of this formula and put them higher, and DFT didn't calculate them, so one may still be lower."]}, "run_times": {"this_property": ["The learned potential PET-OMat, first guess at the structure, which DFT may not use (13 atoms): 11 s on 4 vCPUs (AMD EPYC).", "The learned potential PET-OMat, screening and relaxations of candidate slabs, 3 runs (at most 128 atoms): from 75 s (1 face) to 9.8 min (15 faces) on 16 vCPUs (AMD EPYC), summing to 13 min.", "r²SCAN relaxation in a fixed cell, 8 runs (cell with vacuum): from 12 s (39 atoms, 9 k-points, 4 steps) to 2.0 min (39 atoms, 30 k-points, 5 steps) on 16 vCPUs, summing to 7.0 min.", "r²SCAN single point, 4 runs: from 18 s (13 atoms, 80 k-points) to 43 s (26 atoms, 16 k-points, cell with vacuum) on 4 vCPUs (Intel Xeon), summing to 2.0 min.", "r²SCAN single point, 9 runs: from 8 s (26 atoms, 12 k-points, cell with vacuum) to 3.4 min (65 atoms, 56 k-points, cell with vacuum) on 16 vCPUs, summing to 9.0 min.", "r²SCAN single point with band energies, 3 runs (cell with vacuum): from 47 s (39 atoms, 16 k-points, bands at 22 k-points) to 4.5 min (65 atoms, 56 k-points, bands at 20 k-points) on 16 vCPUs, summing to 6.4 min.", "r²SCAN single point with band energies, 2 runs (13 atoms, bands at 1 k-point): 11 s (48 k-points) and 12 s (75 k-points) on 4 vCPUs (Intel Xeon).", "HSE06 single point with band energies (13 atoms, 75 k-points, bands at 3 k-points): 15 s on 16 vCPUs (AMD EPYC).", "HSE06 single point, 3 runs (cell with vacuum): from 17 s (26 atoms, 6 k-points) to 3.8 min (39 atoms, 9 k-points) on 16 vCPUs, summing to 4.9 min.", "Together these used 11 vCPU-hours.", "These runs were for 3 cuts of its faces together."]}}